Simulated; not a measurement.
{"fragment": "Mo(CH3C(CH2)(CH3)N)", "formula": "MoC4H8N", "face": "Mo₃Si(110)", "about": "Part of a network of reactions for the thermal atomic layer deposition of Mo3Si on itself. The slab was cut from the crystal at rev-vdW-DF2's lattice (a = 4.891 Å), and is 6.7 Å thick, with its lowest 44% of atoms held and Si outermost. In rev-vdW-DF2 it had the lowest surface energy of 15 endings of 5 low-index faces that aren't polar, each in its smallest cell, at chemical potentials midway between those of the film's equilibria with its two neighbouring solids. In rev-vdW-DF2's tests of this slab with Cl, CO and an adatom, a finer k-mesh than the energies' moved an energy of adsorption by up to 0.008 eV (0.5%), a wider cell (where the site was the same) by 0.005 eV (0.3%), and more held layers by 0.05 eV (3.1%), where the percentages are of those energies' mean size.", "method": "Plane-wave PAW DFT. rev-vdW-DF2 made the structures and vibrations, from starts that learned potentials proposed, and r²SCAN+rVV10, optB88-vdW and RPBE are single points on those structures. optB88-vdW is close kin to rev-vdW-DF2, so their agreement shows little, and RPBE has no dispersion, so it binds large fragments too weakly. A star marks what is adsorbed. Each fragment is alone in its cell on a clean face, where a film that grows is crowded and rough. Energies are electronic, with no zero-point energy unless they say so. The slab is Mo48Si24, with its lowest 32 atoms held, in a cell of 1.35 nm² by 25 Å, with a dipole correction. Its k-mesh is 2×2 shifted for structures and 3×3 shifted for energies, which are extrapolated from a Gaussian smearing of 0.2 eV. Each energy had a search for lower electronic states. rev-vdW-DF2's also tested for a magnet, and the other methods have spin only where it found one. Free molecules and solids were relaxed in rev-vdW-DF2 too, in cells and meshes of their own, and each method has one cutoff for them and the slab. Atoms count as bonded within 1.22 times the sum of their covalent radii plus 0.1 Å, and hollows of different stacking aren't told apart. Wavenumbers are with the slab held still, so by the reduced mass the stretch of a bond to one of its atoms is too low, by up to about half where that atom is much the lighter.", "search": "The learned potential PET-MAD relaxed 112 starts, which were made by docking it at random sites. It then tried 96 changes to the lowest. Another learned potential relaxed 144 more starts. DFT relaxed 5 of the proposed structures.", "known_errors": ["Against 9 binding energies of H, O and small molecules on Ru, Rh and Ir, derived from measurements, the mean absolute error was 0.33 eV (29% of the mean size) in rev-vdW-DF2, 0.49 (43%) in r²SCAN+rVV10, 0.33 (29%) in optB88-vdW and 0.29 (25%) in RPBE. In rev-vdW-DF2, all of them were too strong. RPBE's error is mostly that of NH₃ and two alkanes, which it binds too weakly or not at all. In rev-vdW-DF2, 7 differences between them of over 0.2 eV (0.61 on average) were 25% off, and 100% had the right sign. So rev-vdW-DF2 missed our pass mark (0.2 eV and 25%, with differences under 50% off and 85% right in sign). Trends between faces are barely tested. No measured case had a halogen, a precursor or a large ligand, or was on Mo or a compound.", "In all 26 whole reactions that were checked against tabulated enthalpies (of metal halides, carbonyls and RuO₄), all four methods put the way from the gaseous precursor to the film too far uphill, by a mean 1.6 to 1.9 eV a molecule (47% to 57% of the mean size). Their spread doesn't show this error, and how it's shared among the steps is unknown.", "A random 75 early fragments were searched again, about three times as hard and from another seed. In rev-vdW-DF2 that found a state over 0.1 eV lower (3% of a mean formation energy) in 6 of them, by at most 0.8 eV. The larger ones among them had had about 50 to 65 starts on PET-MAD, where later ones have 112."], "first_starts_that_became_something_else_on_PET-MAD": {"Mo(cyclo[C(CH3)2CH2N])*": 11}, "formation_energy_eV": {"reaction": "Mo(solid) + 4 CH4(g) + NH3(g) → Mo(CH3C(CH2)(CH3)N)* + 5.5 H2(g)", "rev-vdW-DF2": 3.2, "r²SCAN+rVV10": 3.59, "optB88-vdW": 3.18, "RPBE": 5.03, "range": "1.85 eV, 49% of their mean size (0.41 eV without RPBE)", "signs": "agree"}, "in_rev-vdW-DF2": {"bonded": "Mo to 3 Mo and 2 Si; C to 1 Mo and 1 Si; H to 1 Mo; N to 1 Mo and 1 Si", "bonds_to_the_slab_Å": {"Mo1–Mo(s)": [2.49, 2.68, 2.97], "Mo1–Si(s)": [2.51, 2.52], "C2–Si(s)": [1.99], "C2–Mo(s)": [2.57], "H4–Mo(s)": [2.06], "N14–Si(s)": [1.82], "N14–Mo(s)": [2.17]}, "own_bonds_Å": {"C2–H4": 1.15, "C2–C5": 1.56, "C5–C6": 1.54, "C5–C10": 1.53, "Mo1–N14": 2.12, "C5–N14": 1.5}, "bader_charge_e": -1.33, "bader_charges_e": {"Mo1": 0.46, "C2": -0.64, "C5": 0.33, "C6": 0.02, "C10": 0.0, "N14": -1.5}, "work_function_eV": {"clean": 4.7, "with_it": 3.99}, "d_band_centre_of_the_bonded_atoms_when_clean_eV": -0.34, "largest_move_of_a_slab_atom_Å": 0.14, "wavenumbers_cm-1": "98 125 151 169 192 201 235 248 252 285 343 388 451 536 583 610 668 772 865 901 913 977 1014 1100 1145 1180 1204 1339 1361 1418 1420 1429 1440 1446 2439 2905 2932 2933 2980 2999 3007 3009", "poses_and_their_eV_above_it_on_the_structures_mesh": [["Mo to 3 Mo and 2 Si; C to 1 Mo and 1 Si; H to 1 Mo; N to 1 Mo and 1 Si", 0.0], ["Mo to 3 Mo and 2 Si; C to 1 Si; N to 1 Mo", 0.12], ["Mo to 3 Mo and 2 Si; C to 1 Mo; N to 1 Mo and 1 Si", 0.2], ["Mo to 3 Mo and 3 Si; C to 1 Si", 0.2], ["Mo to 3 Mo and 2 Si; N to 1 Mo and 1 Si", 0.22]], "structure_Å": "Mo1 0.00 0.00 0.89; C2 3.59 2.40 1.59; H3 3.91 3.14 2.34; H4 4.60 1.88 1.41; C5 2.66 1.33 2.24; C6 3.47 0.46 3.20; H7 4.29 -0.05 2.67; H8 3.91 1.07 4.01; H9 2.83 -0.31 3.65; C10 1.54 2.03 3.01; H11 0.85 1.28 3.46; H12 0.95 2.70 2.36; H13 1.95 2.63 3.84; N14 2.06 0.44 1.19; Mo(s) 0.99 -1.40 -1.54; Mo(s) -1.02 0.04 -1.59; Mo(s) 1.40 1.33 -0.69; Si(s) -1.01 2.18 0.11; Si(s) -1.04 -2.14 0.10; Mo(s) 4.63 1.62 -0.63; Si(s) 2.93 3.48 0.06; Si(s) 3.04 -0.62 0.08"}, "run_times": ["a search for a fragment's poses with the learned potential PET-MAD (86 atoms): 513 s on 16 vCPUs (AMD EPYC).", "relaxations with a learned potential, and not DFT (86 atoms): 19 s on one shared H100.", "rev-vdW-DF2 relaxation of a slab, 6 runs (72 to 86 atoms): 31 to 517 s each on 16 vCPUs (AMD EPYC, Intel Xeon).", "rev-vdW-DF2 single point on a slab, with a search for lower electronic states, 3 runs (72 to 86 atoms): 15 to 788 s each on 16 vCPUs (AMD EPYC, Intel Xeon).", "r²SCAN+rVV10 single point on a slab, with a search for lower electronic states, 2 runs (72 to 86 atoms): 108 to 185 s each on 16 vCPUs (AMD EPYC).", "optB88-vdW single point on a slab, with a search for lower electronic states, 2 runs (72 to 86 atoms): 43 to 72 s each on 16 vCPUs (AMD EPYC).", "RPBE single point on a slab, with a search for lower electronic states, 2 runs (72 to 86 atoms): 35 to 43 s each on 16 vCPUs (AMD EPYC).", "rev-vdW-DF2 force constants of an adsorbate by finite differences in the DFT code, 3 runs (86 atoms): 763 to 1,281 s each on 16 vCPUs (Intel Xeon)."]}